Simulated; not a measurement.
{"material": "amorphous Sr₃₇Al₃₃Si₃₀ oxide", "nominal_atomic_percent": {"Al": 13.39, "O": 59.43, "Si": 12.17, "Sr": 15.01}, "how_its_cells_were_made": "The learned potential PET-MAD-S 1.6 cooled 6 melts of about 100 atoms (starting temperature 3800 to 4300 K) at 84 to 94 K/ps, with its pressure corrected to DFT's, to 45% of their starting temperature, and then to 300 K in a few ps. VASP, in r²SCAN+rVV10 without spin, then relaxed each glass's atoms and volume at 0 K. Springs kept the hot anions from pairing. So fast a quench leaves more disorder than a real glass has, and the composition may really crystallise or unmix.", "cell": "Number 1 of 6. One cell's values scatter about the glass's.", "atoms_in_the_cell": {"Al": 14, "O": 60, "Si": 12, "Sr": 15}, "structure": {"method": "A learned potential's quench, last relaxed in r²SCAN+rVV10 by our DFT code.", "cubic_cell_side_angstrom": 11.347, "positions_angstrom": {"Al": [[2.28, 5.37, 7.53], [6.03, 4.16, 5.25], [4.13, 1.02, 2.81], [5.14, 6.51, 6.89], [1.35, 2.31, 7.16], [6.32, 1.26, 4.91], [10.51, 0.17, 9.07], [3.43, 0.43, 5.79], [6.37, 11.26, 1.59], [7.42, 7.49, 8.56], [3.52, 5.56, 4.78], [9.68, 9.21, 7.15], [9.3, 10.56, 2.01], [9.33, 7.22, 1.6]], "O": [[9.36, 5.25, 4.86], [3.07, 1.05, 4.18], [1.73, 3.78, 8.22], [6.04, 1.16, 0.31], [3.92, 5.87, 7.92], [0.83, 4.6, 0.28], [8.43, 9.38, 5.93], [6.15, 5.5, 0.57], [2.68, 3.23, 10.56], [6.84, 2.7, 5.77], [1.51, 10.74, 2.03], [7.82, 0.35, 5.08], [0.25, 1.8, 2.6], [3.66, 0.83, 10.62], [6.16, 7.85, 7.39], [8.46, 6.74, 0.13], [11.25, 9.09, 6.45], [8.87, 3.83, 2.6], [1.88, 6.99, 1.11], [8.07, 4.04, 10.89], [4.35, 4.04, 4.85], [7.02, 9.29, 3.85], [0.57, 2.71, 5.68], [6.97, 6.0, 9.44], [1.39, 7.82, 3.71], [0.13, 6.99, 10.55], [2.82, 10.13, 5.74], [9.03, 7.7, 7.89], [0.01, 1.52, 8.12], [3.42, 2.14, 1.59], [2.1, 5.38, 5.8], [10.77, 6.27, 1.71], [5.85, 1.62, 9.0], [5.44, 10.58, 9.85], [3.77, 8.04, 2.44], [9.64, 10.27, 3.75], [2.07, 5.59, 9.79], [1.24, 1.33, 0.22], [6.37, 5.27, 6.59], [7.33, 8.87, 9.63], [7.95, 0.29, 2.18], [4.72, 10.84, 2.17], [9.3, 10.58, 8.21], [6.87, 4.88, 3.86], [5.06, 8.22, 11.02], [6.79, 9.79, 0.68], [1.05, 6.72, 7.89], [4.57, 6.9, 5.25], [10.45, 0.1, 1.02], [5.72, 1.64, 3.3], [9.35, 3.26, 7.68], [2.82, 5.64, 3.16], [5.2, 0.23, 5.81], [9.6, 1.54, 9.81], [2.4, 8.21, 9.69], [11.15, 3.62, 9.74], [9.44, 8.91, 1.4], [2.6, 1.14, 7.14], [0.21, 10.31, 9.65], [8.34, 6.63, 2.91]], "Si": [[2.76, 1.9, 0.13], [7.49, 5.53, 10.97], [6.14, 9.32, 10.64], [5.29, 0.84, 10.26], [10.28, 2.63, 8.79], [8.2, 10.21, 4.53], [0.56, 0.6, 1.56], [1.36, 7.05, 9.44], [2.44, 7.15, 2.69], [8.47, 5.08, 3.52], [1.38, 4.08, 10.0], [0.56, 6.16, 0.61]], "Sr": [[6.84, 10.89, 7.65], [4.55, 9.29, 4.42], [1.83, 9.91, 7.91], [6.15, 7.63, 1.92], [9.58, 2.65, 5.24], [1.9, 3.16, 3.77], [0.1, 6.73, 5.54], [4.36, 6.12, 10.32], [9.76, 8.87, 10.35], [7.08, 3.6, 8.32], [0.82, 10.14, 4.32], [7.63, 7.16, 5.39], [2.96, 9.54, 0.5], [10.07, 2.86, 0.7], [6.56, 3.27, 1.67]]}}, "density": {"method": "The volume that VASP's r²SCAN+rVV10 gave after the learned potential's quench.", "known_error": "It was 4% from the measured density (root mean square) in 45 oxide glasses and dense films.", "g_per_cm3": 3.4}, "thermal_conductivity": {"method": "Calculated by the harmonic theory of Allen and Feldman, in r²SCAN+rVV10 without spin, by our plane-wave PAW DFT code. That relaxed the cell's atoms again at its volume, to 0.003 eV/Å, and found its force constants by perturbation theory, at 500 eV and Γ. They were interpolated to 4×4×4 wavevectors, with the long-ranged forces of the Born charges. A mode's diffusivity sums its couplings to the others by the heat flux, and we gave that sum's delta function a Gaussian's standard deviation of 1.2 meV, which is four spacings of the lower half of the modes. The modes have Bose–Einstein statistics, and the structure is frozen at every temperature. Anharmonicity, the long free paths of sound waves, any electrons' heat and a film's interfaces are left out.", "known_error": "It usually reads low, and it failed its check on films. For about 55 bulk oxide glasses at room temperature, it gave a median 0.8 of the measured value, and 0.65 to 1.1 for eight in ten. About a quarter of those were measured as diffusivities, which we multiplied by our own heat capacities. For 19 oxide and nitride films the median was 0.8 too, but that range was 0.5 to 1.6, and it predicted the changes between one laboratory's films no better than assuming none. In–Zn and In–Ga–Zn oxides read 0.45 to 0.75, and no oxide of Hf or Zr could be checked. Other temperatures are nearly unchecked, and the cold values can be much lower still, as Si₃N₄'s was at 100 K.", "at_300_k_w_per_m_k": 0.67, "along_x_y_and_z_at_300_k_w_per_m_k": [0.665, 0.648, 0.696], "by_temperature_w_per_m_k": {"100 K": 0.375, "150 K": 0.494, "200 K": 0.574, "250 K": 0.629, "300 K": 0.67, "400 K": 0.723, "500 K": 0.756, "600 K": 0.776}}, "dielectric_response": {"method": "Perturbation theory in r²SCAN+rVV10 by our DFT code, on a shifted 2×2×2 mesh, with the ions' part from the harmonic modes at Γ. One soft mode can dominate that part in a cell.", "known_error": "These weren't themselves checked against measurements. In 356 oxide cells both constants were a median 2% above those of a method in VASP, whose static constant erred by about 25% against measured oxides. That one was 1.6 to 1.8 times too high for five of nine films with much La or Zr, and only 0.4 to 0.6 of the four highest measured constants, those of Nb₂O₅, SrTa₂O₆, LaLuO₃ and a bismuth borate.", "electronic_dielectric_constant": 2.66, "static_dielectric_constant": 9.41, "mean_born_charges_e": {"Al": 2.5, "O": -1.79, "Si": 3.02, "Sr": 2.42}}, "run_times": ["r²SCAN+rVV10 relaxation, perturbation theory with a field and Allen–Feldman sums in our DFT code (101 atoms): 389 s on 16 vCPUs (AMD EPYC)."]}